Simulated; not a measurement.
{"formula": "HfPt", "space_group": "Cmcm", "property": "relaxed structure and ground state", "method": {"name": "optB86b-vdW", "program": "VASP 6.6.1", "in_general": "The crystal is relaxed with density functional theory in VASP, a plane-wave PAW code, using optB86b-vdW, a nonlocal van der Waals functional, with spin. DFT starts from a learned potential's guess (PET-MAD or PET-OMat) where that lies near the starting structure, and from the starting structure too where the guess goes far. A few collinear magnetic orders are tried wherever a moment survives, and the relaxation keeps the starting symmetry unless such an order lowers it. All this is at 0 K, for perfectly ordered crystals, without zero-point energy, spin–orbit coupling or a Hubbard U. VASP gives the energies, forces and stresses, and our own optimiser moves the atoms and the cell, with the stress corrected for the finite cutoff."}, "structure": {"cell": {"a": 3.372, "b": 10.286, "c": 4.279}, "sites": [["Hf", "4c", 0, 0.1424, 0.25], ["Pt", "4c", 0, 0.4073, 0.25]], "relaxed_in": "optB86b-vdW", "starting_structure": "a calculated one from the Materials Project", "before_relaxation": {"space_group": "Cmcm", "cell": {"a": 3.37, "b": 10.32, "c": 4.263}, "sites": [["Hf", "4c", 0, 0.1423, 0.25], ["Pt", "4c", 0, 0.4069, 0.25]]}}, "values": {"volume_Å3_per_atom": 18.55, "density_g_per_cm3": 16.72, "formation_energy_eV_per_atom": -1.141, "band_gap_eV": 0.0, "magnetic_order": "none"}, "notes_on_the_results": {"notes": ["Relaxed HfPt: space group Cmcm, 4 atoms in the primitive cell, 18.55 Å³ per atom, 16.72 g/cm³", "Neighbours: Hf has 7 Pt (1 at 2.72, 4 at 2.77 and 2 at 2.95 Å) and 6 Hf (2 at 3.37 and 4 at 3.51 Å). Pt has 7 Hf (1 at 2.72, 4 at 2.77 and 2 at 2.95 Å) and 2 Pt at 2.87 Å.", "Formation energy: −1.141 eV per atom, from hcp Hf (space group P6_3/mmc) and fcc Pt (space group Fm-3m).", "Magnetism: no moments. No lower state came from starting with parallel spins.", "Band gap (optB86b-vdW): none, so it is a metal. The density of states at the Fermi level, averaged over about 0.1 eV, is 0.42 per eV per atom."]}, "run_times": {"this_calculation": ["VASP, optB86b-vdW single point, 3 runs (4 atoms, light settings): from 31 s (320 k-points) to 44 s (320 k-points, spin-polarised) on 16 vCPUs (AMD EPYC), summing to 1.9 min.", "The learned potential PET-OMat, finite-difference Hessian to precondition DFT's relaxation, 2 runs (4 atoms): 11 to 16 s each on 4 vCPUs (AMD EPYC).", "VASP, optB86b-vdW relaxation, 2 runs (4 atoms, 4 steps): 95 s (240 k-points) and 5.7 min (1,536 k-points) on 16 vCPUs (AMD EPYC).", "VASP, optB86b-vdW single point with band energies (4 atoms, 576 k-points, bands at 261 k-points): 75 s on 16 vCPUs (AMD EPYC).", "Together these used 2.8 vCPU-hours."]}}